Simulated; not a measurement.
{"formula": "Ti6RhGa5", "space_group": "Immm", "property": "Bader charges", "method": {"name": "r²SCAN, with Bader's analysis of the density", "program": "our DFT code", "known_error": "In our tests on over 100 crystals, our DFT code's and VASP's mean charges of an element differed by 0.01 e in the median, and by about 0.3 e at most, in perchlorates, where our DFT code's match a calculation with all the electrons."}, "notes": ["Sites are numbered by element in the order of the structure's list, and are given only where an element's atoms differ by 0.05 e or more.", "A Bader charge is not an oxidation state: in a salt it's usually smaller, and in an alloy it also counts how the atoms share the space.", "Our own script averages the atoms' charges, and gives any maximum of the density on a bond between two like atoms of a non-metal or metalloid to those atoms.", "Electrons between the atoms, as in an electride, count as an atom's unless the density has a maximum there."], "caution": "The crystal's structure or ground state is in some doubt; see the notes after the results.", "values": {"mean_charges_e": {"Ti": 1.05, "Rh": -1.62, "Ga": -0.93}, "charges_of_unlike_sites_e": {"Ti1": 1.1, "Ti2": 1.02, "Ga1": -0.98, "Ga2": -0.82, "Ga3": -1.01}, "mean_basin_volumes_Å3": {"Ti": 11.5, "Rh": 21.5, "Ga": 18.8}}, "structure": {"cell": {"a": 3.903, "b": 7.882, "c": 11.99}, "sites": [["Ti", "4g", 0, 0.2454, 0], ["Ti", "8l", 0, 0.2493, 0.3329], ["Rh", "2b", 0, 0.5, 0.5], ["Ga", "2c", 0.5, 0.5, 0], ["Ga", "4i", 0, 0, 0.1615], ["Ga", "4j", 0.5, 0, 0.3354]], "relaxed_in": "r²SCAN", "starting_structure": "a calculated one from the Alexandria database"}, "ground_state": {"method": "r²SCAN", "program": "our DFT code", "energy_above_hull_meV_per_atom": 25, "magnetic_order": "antiferromagnetic"}, "notes_on_the_results": {"notes": ["The remaining notes are on the crystal's structure and ground state.", "DFT often gives a metal weak moments that the real one lacks, so this one's may not be real.", "In its magnetic order, a distortion shifts atoms by up to 0.01 Å, which is averaged out in the structure that is given."]}, "run_times": {"this_property": ["Our DFT code, r²SCAN single point with Bader charges (24 atoms, 320 k-points, spin-polarised): 94 s on 16 vCPUs (AMD EPYC)."]}}